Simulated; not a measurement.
{"formula": "YAu2Zn2", "space_group": "I4/mmm", "property": "relaxed structure and formation energy", "method": {"name": "r²SCAN", "program": "our DFT code", "known_error": "On alloys and other crystals with few anions or none in our tests, it missed measured formation enthalpies by 0.05 eV per atom and volumes by 1.5% on average. Its competing phases and elements may have used any of our builds. Put on one zero, their energies agreed within 0.13 meV per atom in nine of ten, but about one magnetic run in fifty ended in another state."}, "notes": ["A learned potential took the relaxation's first steps, and DFT finished it. No distortion of lower symmetry was looked for, except any that an order of spins or orbitals brings, so the crystal may be unstable against one.", "The values with spin–orbit coupling rest on a further run, with no atom moved. All the others leave it out. In our tests on six compounds, our DFT code and VASP differed by 0.01 eV per atom on average in the coupling's effect on the formation energy.", "The hull is built from a list of measured and predicted phases of these elements, in the same method. Most of those were relaxed by a learned potential and then loosely by DFT, which in a few left the potential's cell as it was.", "In our tests the cohesive energies of 22 transition metals missed by 0.4 eV per atom on average, and a compound carries its elements' errors in proportion.", "The states at the Fermi level are averaged over about 0.1 eV.", "The formation energy is relative to hcp Y (ferromagnetic in r²SCAN, unlike the real metal; the moments lower that metal by about 40 meV per Y atom), fcc Au and hcp Zn.", "Our list of phases has no other structure of this formula, so none was compared."], "structure": {"cell": {"a": 3.898, "c": 12.65}, "sites": [["Y", "2a", 0, 0, 0], ["Au", "4e", 0, 0, 0.3908], ["Zn", "4d", 0, 0.5, 0.25]], "relaxed_in": "r²SCAN", "before_relaxation": {"source": "a calculated one from the Alexandria database", "space_group": "I4/mmm", "cell": {"a": 3.925, "c": 12.865}, "sites": [["Y", "2a", 0, 0, 0], ["Au", "4e", 0, 0, 0.3918], ["Zn", "4d", 0, 0.5, 0.25]]}}, "values": {"formation_energy_eV_per_atom": -0.599, "energy_above_hull_meV_per_atom": 16, "cohesive_energy_eV_per_atom": 3.38, "band_gap_eV": 0.0, "states_at_fermi_level_per_eV_per_atom": 0.42, "unenhanced_sommerfeld_coefficient_mJ_per_K2_per_mol_of_atoms": 0.99, "density_g_per_cm3": 10.6, "volume_Å3_per_atom": 19.23, "magnetic_order": "none", "formation_energy_with_spin_orbit_eV_per_atom": -0.623, "band_gap_with_spin_orbit_eV": 0.0, "states_at_fermi_level_with_spin_orbit_per_eV_per_atom": 0.43, "dimensions_of_bonding": 3, "is_polar": false, "nearest_neighbours_Å": {"Au–Zn": 2.64, "Y–Au": 3.08}, "neighbours": {"Y": "8 Au at 3.08 Å [distorted cube]", "Au": "4 Zn at 2.64 Å, 1 Au at 2.76 Å and 4 Y at 3.08 Å", "Zn": "4 Au at 2.64 Å and 4 Zn at 2.76 Å"}, "shortest_distances_of_other_pairs_Å": {"Y–Zn": 3.71, "Y–Y": 3.9}, "lowest_mixture_of_other_formulas": [{"formula": "YAu2Zn3", "space_group": "P6/mmm", "share_of_atoms": 0.8, "formation_energy_eV_per_atom": -0.538, "structure_is_from": "OQMD"}, {"formula": "YAu2", "space_group": "I4/mmm", "share_of_atoms": 0.2, "formation_energy_eV_per_atom": -0.919, "structure_is_from": "the Materials Project"}], "energy_above_that_mixture_meV_per_atom": 16}, "notes_on_the_results": {"notes": ["The relaxed crystal is itself among the listed phases, one from OQMD.", "No lower state came from starting with parallel or opposed spins."]}, "run_times": {"relaxation_and_ground_state": ["The learned potential PET-MAD, first guess at the structure, which DFT may not use (5 atoms): 11 s on 4 vCPUs (Intel Xeon).", "Our DFT code, r²SCAN single point, 10 runs: from 6 s (5 atoms, 100 k-points, spin-polarised) to 17 s (10 atoms, 200 k-points, spin-polarised, light settings) on 4 vCPUs (AMD EPYC), summing to 95 s.", "Our DFT code, r²SCAN single point (10 atoms, 288 k-points, spin-polarised, light settings): 12 s on 16 vCPUs (AMD EPYC).", "Our DFT code, r²SCAN relaxation (5 atoms, 400 k-points, 4 steps): 11 s on 4 vCPUs (AMD EPYC).", "Our DFT code, r²SCAN single point with band energies (5 atoms, 512 k-points, bands at 210 k-points): 14 s on 4 vCPUs (AMD EPYC).", "Our DFT code, r²SCAN single point with density of states (5 atoms, 243 k-points, 1,944-point k-mesh for the density of states): 10 s on 4 vCPUs (AMD EPYC).", "Our DFT code, r²SCAN+SOC single point with density of states (5 atoms, 243 k-points, 1,944-point k-mesh for the density of states): 12 s on 16 vCPUs (AMD EPYC).", "Together these used 16 vCPU-minutes."]}}